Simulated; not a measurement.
{"formula": "C7H2Cl3N", "space_group": "P2_1/c", "property": "spin–orbit splittings at the band edges", "method": {"name": "r²SCAN with spin–orbit coupling", "program": "dft", "known_error": "In our tests on 11 semiconductors with no atom heavier than tellurium, r²SCAN's split-off energies were typically 5% under the measured ones (in Carrier and Wei, arXiv:cond-mat/0403409), while its gaps are usually too narrow, and its spin splittings have had only one test against measurement (Sakano et al., arXiv:1205.3005)."}, "notes": ["The bands, and so the gap, were made self-consistent with spin–orbit coupling, with no atom moved.", "The crystal has an inversion, which with time reversal keeps every level twofold, so no band's spins are split.", "Coordinates of k are in the reciprocal axes of the conventional cell.", "The remaining notes are on the crystal's structure and ground state.", "In a crystal of molecules, the gap in r²SCAN+rVV10 was typically 35 to 45% narrower than by G₀W₀ in our tests."], "structure": {"cell": {"a": 4.595, "b": 15.778, "c": 10.791, "beta": 98.33}, "sites": [["C", "4e", 0.0381, 0.2055, 0.1444], ["C", "4e", 0.0521, 0.0529, 0.1782], ["C", "4e", 0.1307, 0.1248, 0.1166], ["C", "4e", 0.1271, 0.5622, 0.2298], ["C", "4e", 0.1402, 0.7136, 0.2633], ["C", "4e", 0.2256, 0.6425, 0.199], ["C", "4e", 0.4357, 0.1604, 0.4648], ["H", "4e", 0.1039, 0.2394, 0.5953], ["H", "4e", 0.1252, -0.0093, 0.1545], ["N", "4e", 0.4041, 0.6516, 0.1094], ["Cl", "4e", 0.2341, 0.0253, 0.6534], ["Cl", "4e", 0.2665, 0.6883, 0.7282], ["Cl", "4e", 0.3479, 0.1137, -0.0002]], "relaxed_in": "r²SCAN+rVV10", "starting_structure": "a measured one from the Crystallography Open Database"}, "values": {"r²SCAN_gap_without_the_coupling_eV": 3.59, "r²SCAN_gap_with_the_coupling_eV": 3.59, "valence_top_at": "near k = (0.49, 0.22, −0.53)", "conduction_bottom_at": "near k = (0.5, 0, −0.33)", "valence_spin_splitting_meV": 0, "valence_spin_splitting_coefficient_α_eV_Å": 0, "conduction_spin_splitting_meV": 0, "conduction_spin_splitting_coefficient_α_eV_Å": 0}, "ground_state": {"method": "r²SCAN+rVV10", "program": "dft", "energy_above_hull_meV_per_atom": 345, "magnetic_order": "none"}, "notes_on_the_results": {"notes": ["Without the coupling, neither edge is a threefold level that lies clear of the other bands, so no split-off energy is given."]}, "run_times": {"this_property": ["r²SCAN single point, 2 runs (52 atoms): 13 s (20 k-points) and 17 s (48 k-points) on 16 vCPUs (Intel Xeon).", "r²SCAN single point with band energies, 4 runs (52 atoms, 20 k-points): from 20 s (bands at 23 k-points) to 40 s (bands at 40 k-points) on 16 vCPUs (Intel Xeon), summing to 1.8 min.", "r²SCAN+SOC single point with band energies (52 atoms, 20 k-points, with a search for the band edges over many further k-points): 1.8 min on 16 vCPUs (Intel Xeon).", "Together these used 65 vCPU-minutes."]}}